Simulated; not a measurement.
{"formula": "C16H14Cl2O3", "space_group": "P2_1", "property": "effective masses", "method": {"name": "r²SCAN+rVV10 without spin–orbit coupling or phonons, as the bare bands' conductivity masses, averaged over each edge's carriers at 300 K", "program": "The DFT code and BoltzTraP2 26.3.1"}, "notes": ["A carrier's mass is the harmonic mean over directions.", "The distance to the next band is the least at one k-point, among the states within 0.1 eV of the edge.", "Values are capped at 50 mₑ. A heavier mass is only rough, and the interpolation's noise can make it far too light.", "Coordinates of k are in the reciprocal axes of the conventional cell.", "The remaining notes are on the crystal's structure and ground state.", "In a crystal of molecules, the gap in r²SCAN+rVV10 was typically 35 to 45% narrower than by G₀W₀ in our tests."], "values": {"electron_mass_mₑ": 8.2, "electron_masses_by_direction_mₑ": {"along a": 3.0, "along c": 42, "along b": "over 50"}, "electron_density_of_states_mass_mₑ": 8.0, "effective_density_of_conduction_states_at_300_K_per_cm3": 5.7e+20, "conduction_bottom_at": "zone-boundary point k = (0, 0, 0.5)", "distance_to_the_next_conduction_band_eV": 0.0, "hole_mass_mₑ": 4.1, "hole_masses_by_direction_mₑ": {"at 7° from the normal to the bc plane": 2.1, "at 7° from c": 3.9, "along b": "over 50"}, "hole_density_of_states_mass_mₑ": 4.7, "effective_density_of_valence_states_at_300_K_per_cm3": 2.6e+20, "valence_top_at": "zone-boundary point k = (0, 0, 0.5)", "distance_to_the_next_valence_band_eV": 0.0}, "structure": {"cell": {"a": 3.89, "b": 13.122, "c": 13.139, "beta": 91.09}, "sites": [["C", "2a", -0.0078, 0, 0.3125], ["C", "2a", 0.0284, 0.5667, 0.4071], ["C", "2a", 0.0327, 0.4747, 0.2476], ["C", "2a", 0.0415, 0.9967, 0.4173], ["C", "2a", 0.0833, 0.5733, 0.5191], ["C", "2a", 0.112, 0.479, 0.3524], ["C", "2a", 0.1197, 0.1496, 0.6463], ["C", "2a", 0.1297, 0.0525, 0.8067], ["C", "2a", 0.1903, 0.581, 0.7292], ["C", "2a", 0.2083, 0.0407, 0.918], ["C", "2a", 0.2108, 0.1422, 0.7515], ["C", "2a", 0.2593, 0.6549, 0.5644], ["C", "2a", 0.2911, 0.3905, 0.4014], ["C", "2a", 0.3156, 0.6587, 0.669], ["C", "2a", 0.3338, 0.8095, 0.0646], ["C", "2a", 0.3972, 0.2294, 0.7954], ["H", "2a", 0.0959, 0.9406, 0.2649], ["H", "2a", 0.0875, 0.9725, 0.9475], ["H", "2a", 0.1205, 0.1061, 0.9613], ["H", "2a", 0.1298, 0.3222, 0.4009], ["H", "2a", 0.1062, 0.8298, 0.1074], ["H", "2a", 0.1811, 0.9328, 0.4497], ["H", "2a", 0.2938, 0.2829, 0.6429], ["H", "2a", 0.2662, 0.7883, 0.9869], ["H", "2a", 0.3636, 0.7144, 0.5173], ["H", "2a", 0.3645, 0.4069, 0.4796], ["H", "2a", 0.4621, 0.72, 0.7036], ["H", "2a", 0.4851, 0.0348, 0.9321], ["H", "2a", 0.5206, 0.3718, 0.3587], ["H", "2a", 0.5106, 0.874, 0.0663], ["O", "2a", 0.1778, 0.2348, 0.5939], ["O", "2a", 0.4593, 0.3083, 0.7475], ["O", "2a", 0.5023, 0.2207, 0.892], ["Cl", "2a", 0.1452, 0.3619, 0.1848], ["Cl", "2a", 0.2742, 0.5845, 0.8598]], "relaxed_in": "r²SCAN+rVV10", "starting_structure": "a measured one from the Crystallography Open Database"}, "ground_state": {"method": "r²SCAN+rVV10", "program": "dft", "energy_above_hull_meV_per_atom": 199, "magnetic_order": "none"}, "notes_on_the_results": {"notes": ["Electrons, whose edge lies at the zone-boundary point k = (0, 0, 0.5): 2.97 mₑ along a, 42.2 along c and 130 along b, with a harmonic mean of 8.16. Their density-of-states mass, with all bands and valleys, is 7.99 mₑ. At the edge's own wavevector, the next band lies 0.01 eV higher. Among the states within 0.1 eV of the edge, that vertical distance falls to zero.", "Holes, whose edge lies at the zone-boundary point k = (0, 0, 0.5): 2.15 mₑ at 7° from the normal to the bc plane, 3.88 at 7° from c and 120 along b, with a harmonic mean of 4.11. Their density-of-states mass, with all bands and valleys, is 4.72 mₑ. At the edge's own wavevector, the next band lies 0.02 eV lower. Among the states within 0.1 eV of the edge, that vertical distance falls to zero.", "The remaining notes are on the crystal's structure and ground state.", "Its volume ends 8% smaller than in the measured structure from which it began. The calculation leaves out thermal and zero-point expansion."], "on_the_method": {"known_error": "We have no test on crystals of molecules or on bands as narrow as its electrons' and holes', whose masses depend strongly on the functional, and whose real carriers often hop as small polarons."}}, "run_times": {"this_property": ["r²SCAN+rVV10 single point with band energies, 4 runs (70 atoms, 20 k-points): from 17 s (bands at 32 k-points) to 2.8 min (bands at 320 k-points) on 16 vCPUs, summing to 5.5 min.", "BoltzTraP2, band interpolation and Boltzmann transport (70 atoms, 4 bands, 99 irreducible k-points): 3 s on 4 vCPUs (AMD EPYC).", "Together these used 87 vCPU-minutes."]}}